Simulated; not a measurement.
{"formula": "Ba2LaGaSe5", "space_group": "Cmc2_1", "property": "relaxed structure and formation energy", "method": {"name": "r²SCAN+rVV10", "program": "dft"}, "notes": ["A learned potential took the relaxation's first steps, and DFT finished it. No distortion of lower symmetry was looked for, except any that an order of spins or orbitals brings, so the crystal may be unstable against one.", "The hull is built from a list of measured and predicted phases of these elements, in the same method. Most of those were relaxed by a learned potential and then loosely by DFT, which in a few left the potential's cell as it was.", "A label such as Ba1 counts that element's sites, in the structure's order.", "The formation energy is relative to bcc Ba, double hcp La, α-Ga and trigonal Se.", "The gap in r²SCAN+rVV10 is typically 20 to 30% too narrow, by our tests."], "structure": {"cell": {"a": 4.285, "b": 18.932, "c": 13.464}, "sites": [["Ba", "4a", 0, 0.1187, 0], ["Ba", "4a", 0, 0.1244, 0.3495], ["La", "4a", 0, 0.1984, 0.6552], ["Ga", "4a", 0, 0.4457, 0.2691], ["Se", "4a", 0, 0.0321, 0.6712], ["Se", "4a", 0, 0.2987, 0.006], ["Se", "4a", 0, 0.3202, 0.3157], ["Se", "4a", 0, 0.3504, 0.6738], ["Se", "4a", 0, 0.4957, 0.9228]], "relaxed_in": "r²SCAN+rVV10", "before_relaxation": {"source": "a calculated one from the Alexandria database", "space_group": "Cmc2_1", "cell": {"a": 4.326, "b": 19.308, "c": 13.634}, "sites": [["Ba", "4a", 0, 0.12, 0], ["Ba", "4a", 0, 0.1232, 0.3508], ["La", "4a", 0, 0.1997, 0.6557], ["Ga", "4a", 0, 0.4439, 0.2665], ["Se", "4a", 0, 0.0355, 0.6675], ["Se", "4a", 0, 0.2993, 0.008], ["Se", "4a", 0, 0.3195, 0.3142], ["Se", "4a", 0, 0.3497, 0.6742], ["Se", "4a", 0, 0.4976, 0.92]]}}, "values": {"formation_energy_eV_per_atom": -1.942, "energy_above_hull_meV_per_atom": 28, "cohesive_energy_eV_per_atom": 4.74, "band_gap_eV": 1.26, "gap_is_direct": true, "least_direct_gap_eV": 1.26, "density_g_per_cm3": 5.34, "volume_Å3_per_atom": 30.34, "magnetic_order": "none", "dimensions_of_bonding": 3, "is_polar": true, "nearest_neighbours_Å": {"Ga–Se": 2.35, "La–Se": 2.89, "Ba–Se": 3.23}, "neighbours": {"Ba1 and Ba2": "8 Se at 3.23 to 3.81 Å", "La": "6 Se at 2.89 to 3.16 Å [LaSe₆ octahedron, angles 81 to 94°]", "Ga": "4 Se (1 at 2.35, 1 at 2.46 and 2 at 2.55 Å) [GaSe₄ tetrahedron, angles 103 to 114°]", "Se1": "2 Ga at 2.55 Å (114° apart), 1 La at 3.16 Å and 2 Ba at 3.67 and 3.81 Å", "Se2": "2 La at 2.94 Å (94° apart) and 3 Ba (2 at 3.34 and 1 at 3.41 Å)", "Se3": "1 Ga at 2.46 Å, 2 La at 3.06 Å and 3 Ba (2 at 3.48 and 1 at 3.73 Å)", "Se4": "1 La at 2.89 Å and 4 Ba at 3.23 Å", "Se5": "1 Ga at 2.35 Å and 4 Ba (2 at 3.28 and 2 at 3.33 Å)"}, "shortest_distances_of_other_pairs_Å": {"La–Ga": 3.79, "Ba–Ga": 3.97}, "lowest_mixture_of_other_formulas": [{"formula": "BaLa2Se4", "space_group": "I-42d", "share_of_atoms": 0.389, "formation_energy_eV_per_atom": -2.383, "structure_is_from": "the Materials Project"}, {"formula": "Ba2Ga2Se5", "space_group": "Pbca", "share_of_atoms": 0.333, "formation_energy_eV_per_atom": -1.531, "structure_is_by_analogy": true}, {"formula": "Ba5Ga2Se8", "space_group": "Cmce", "share_of_atoms": 0.278, "formation_energy_eV_per_atom": -1.884, "structure_is_from": "the Materials Project"}], "energy_above_that_mixture_meV_per_atom": 19}, "notes_on_the_results": {"notes": ["Through its 8 Se, Ba1 shares faces with 3 Ba, edges with 3 Ba, 3 La and 2 Ga, and corners with 4 Ba, 3 La and 2 Ga. Through its 8 Se, Ba2 shares faces with 3 Ba, edges with 3 Ba, 3 La and 2 Ga, and corners with 4 Ba, 3 La and 1 Ga. Through its 6 Se, La shares edges with 6 Ba, 2 La and 2 Ga, and corners with 6 Ba. Through its 4 Se, Ga shares edges with 4 Ba and 2 La, and corners with 3 Ba and 2 Ga (Ga–Se–Ga 114°).", "The crystal lies 28 meV per atom above another structure of this formula, one from OQMD in space group Pnma. That structure has a formation energy of −1.969 eV per atom and 29.0 Å³ per atom, and is listed with 36 atoms in its primitive cell. On its own mesh of k-points, that structure's gap is 2.2 eV in r²SCAN+rVV10.", "No moments survive from a start with parallel spins.", "The band gap is direct, at Γ."], "on_the_method": {"known_error": "On compounds with a large volume per atom in our tests, it missed measured formation enthalpies by 0.06 eV per atom and volumes by 1.7% on average. Its competing phases and elements may have used any of our builds. Put on one zero, their energies agreed within 0.13 meV per atom in nine of ten, but about one magnetic run in fifty ended in another state."}}, "run_times": {"relaxation_and_ground_state": ["The learned potential PET-MAD, first guess at the structure, which DFT may not use (18 atoms): 14 s on 4 vCPUs (AMD EPYC).", "r²SCAN+rVV10 single point (18 atoms, 20 k-points, spin-polarised): 32 s on 4 vCPUs (AMD EPYC).", "r²SCAN+rVV10 single point (18 atoms, 80 k-points): 17 s on 16 vCPUs (AMD EPYC).", "r²SCAN+rVV10 relaxation (18 atoms, 20 k-points, 8 steps): 27 s on 16 vCPUs (AMD EPYC).", "r²SCAN+rVV10 single point with band energies (18 atoms, 20 k-points, bands at 54 k-points): 32 s on 16 vCPUs (AMD EPYC).", "r²SCAN+rVV10 single point with band energies (18 atoms, 20 k-points, bands at 5 k-points): 24 s on 4 vCPUs (AMD EPYC).", "Together these used 25 vCPU-minutes."]}}